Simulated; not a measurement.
{"formula": "Mg4Ag3Bi", "space_group": "R-3m", "property": "orbital make-up of the electronic states", "method": {"name": "r²SCAN, with Löwdin's projections of the states", "program": "our DFT code", "known_error": "In our tests on 61 crystals, our DFT code and VASP agreed within 0.05 eV on a centre and 1 point on a share nine times in ten, but another choice of orbitals often changes a share by 10 to 60% of itself, and typically moves a centre by 0.1 eV, or by 0.3 for an early metal's d and 0.7 for a metal's p."}, "notes": ["Our DFT code projects the states on free atoms' orbitals, made orthogonal by Löwdin's method, and our own script averages over energy, so counts and shares are approximate.", "A shell's centre is the mean energy of the middle 80% of its filled states, over all its element's atoms, and its marks are the means around their 10% and 90% points. Its count includes its share of the bonds, so a formally empty shell has one too.", "Energies are from the Fermi level, and states are counted down to −12 eV, or −17 for Bi 6s and Bi 6p. A shell may have gaps between its marks, so its centre is a mean and needn't be a level. Weight in a distant band can pull a mark far out, and the centre too.", "Densities of states are of both spins, and are converged to about 5%, except beside narrow peaks and in dips. Those at the Fermi level are averaged over about 0.1 eV, so beside a steep edge they take in its tail.", "These states are calculated without spin–orbit coupling, which would split Bi 6p."], "caution": "Some of these results are doubtful; see the notes after them.", "structure": {"cell": {"a": 4.705, "c": 25.769}, "sites": [["Mg", "6c", 0, 0, 0.1107], ["Mg", "6c", 0, 0, 0.3731], ["Ag", "3a", 0, 0, 0], ["Ag", "6c", 0, 0, 0.2664], ["Bi", "3b", 0, 0, 0.5]], "relaxed_in": "r²SCAN", "starting_structure": "a calculated one from the Alexandria database"}, "values": {"filled_shells": {"Ag 4d": {"electrons_per_atom": 9.9, "centre_eV": -5.44, "lower_mark_eV": -6.1, "upper_mark_eV": -4.7}, "Bi 6s": {"electrons_per_atom": 1.9, "centre_eV": -11.39, "lower_mark_eV": -11.8, "upper_mark_eV": -7.5}, "Bi 6p": {"electrons_per_atom": 4.6, "centre_eV": -2.91, "lower_mark_eV": -5.4, "upper_mark_eV": -1.1}}, "states_at_the_fermi_level_per_eV_per_atom": 0.28, "mean_states_per_eV_per_atom_in_ranges_from_the_fermi_level": {"−1.5 to 0 eV": 0.28, "−0.3 to 0 eV": 0.27, "0 to 0.3 eV": 0.28, "0 to 1.5 eV": 0.29}, "shares_at_the_fermi_level_percent": {"Bi 6p": 12, "Ag 4d": 3, "Bi 6s": 1, "the rest": 84}, "states_at_the_fermi_level_per_eV_per_atom_of_its_element": {"Ag 4d": 0.025, "Bi 6s": 0.021, "Bi 6p": 0.26}}, "ground_state": {"method": "r²SCAN", "program": "our DFT code", "energy_above_hull_meV_per_atom": 78, "magnetic_order": "none"}, "notes_on_the_results": {"notes": ["Within 1.5 eV of the Fermi level the density of states, per eV and atom and averaged over about 0.1 eV, is highest (0.34) at −1.45 eV. Within 1.5 eV of the Fermi level it is lowest (0.25) at −0.90 eV.", "The rest of the states lies in shells that aren't named, such as most elements' outer s, or in no orbital, as between the atoms. At the Fermi level it is so large that the named shells are a poor description. Most metals' empty p shells aren't projected on, so their neighbours' counts and shares take in part of that weight."]}, "run_times": {"this_property": ["Our DFT code, r²SCAN single point with density of states (8 atoms, 9×9×9 k-mesh, 16×16×16 k-mesh for the density of states): 35 s on 16 vCPUs (AMD EPYC)."]}}